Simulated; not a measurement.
{"formula": "ThCu2Si2", "space_group": "I4/mmm", "property": "electron–phonon coupling and superconductivity", "method": {"name": "Harmonic phonons and their coupling to the electrons by linear response in r²SCAN, without spin–orbit coupling, and then the isotropic Eliashberg equations, with an assumed μ* of 0.13, the conventional value (arXiv:cond-mat/9604124), which we take at the phonons' root mean square energy", "program": "dft", "known_error": "In our tests on 39 superconductors it gave 0.3 to 5.5 times the measured transition temperature, and typically 1.3 times, on 20 its λ was typically 1.5 times the value inferred from experiment, and a few metals that hardly superconduct, or don't, got transitions of up to 12 K."}, "notes": ["The mesh of phonons stands for a supercell 12 Å wide. The electrons' smearing of 0.4 eV, with which the phonons were calculated, can hide a weak charge-density wave. For the sums over the Fermi surface, the phonons and their coupling were interpolated onto a much denser mesh.", "Spin–orbit coupling is left out, which may matter with Th.", "A transition temperature of zero means that none was found down to 0.1 K."], "caution": "The crystal's structure or ground state is in some doubt; see the notes after the results.", "values": {"electron_phonon_coupling_lambda": 0.3, "lambda_by_the_element_that_moves": {"Th": 0.09, "Cu": 0.13, "Si": 0.09}, "three_lowest_branches_share_of_lambda_percent": 35, "most_strongly_coupled_share_of_the_zone_that_gives_half_of_lambda_percent": 27, "superconducting_temperature_K": 0.0, "superconducting_temperature_at_other_mu_star_K": {"0.10": 0, "0.16": 0}, "superconducting_temperature_anisotropic_K": 0.0, "sommerfeld_coefficient_with_phonon_enhancement_mJ_per_K2_per_mol_of_formula_units": 4.1, "states_of_both_spins_at_fermi_level_per_eV_per_atom": 0.27, "plasma_energy_eV": 3.7, "root_mean_square_fermi_speed_1e6_m_per_s": 0.57, "coupling_weighted_logarithmic_mean_phonon_energy_meV": 16, "coupling_weighted_root_mean_square_phonon_energy_meV": 23, "lambda_times_mean_square_phonon_energy_meV2": 160, "phonon_energy_below_which_half_of_lambda_lies_meV": 13, "highest_phonon_energy_meV": 51}, "structure": {"cell": {"a": 4.118, "c": 9.747}, "sites": [["Th", "2a", 0, 0, 0], ["Cu", "4d", 0, 0.5, 0.25], ["Si", "4e", 0, 0, 0.3773]], "relaxed_in": "r²SCAN", "starting_structure": "a calculated one from the Materials Project"}, "ground_state": {"method": "r²SCAN", "program": "dft", "energy_above_hull_meV_per_atom": 0, "magnetic_order": "none"}, "notes_on_the_results": {"notes": ["With an eighth of the points on the mesh for the Fermi surface, λ comes out 1% lower. The full mesh's density of states is within 3% of the converged one. The phonons' own mesh wasn't refined. At q = (0.5, 0, 0.5) in the reciprocal axes of the cell that is given, where a distortion would double the primitive cell, the phonons are merely interpolated, so an instability there could be missed.", "The remaining notes are on the crystal's structure and ground state.", "Learned potentials relaxed some other structures of this formula and put them higher, and DFT didn't calculate them, so one may still be lower."]}, "run_times": {"this_property": ["r²SCAN single point, 2 runs (5 atoms): 6 s (128 k-points) and 10 s (1,125 k-points) on 4 vCPUs (Intel Xeon).", "r²SCAN relaxation (5 atoms, 512 k-points, 2 steps): 9 s on 4 vCPUs (Intel Xeon).", "r²SCAN DFPT electron–phonon coupling with its ground state, Boltzmann resistivity and Eliashberg equations (5 atoms, 432 k-points, 16-point q-mesh, 16,000-point fine k- and q-mesh): 97 min on 16 vCPUs (Intel Xeon).", "Together these used 26 vCPU-hours."]}}